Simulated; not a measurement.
{"formula": "C10H22Br2N2", "space_group": "C2/c", "property": "refractive index and optical absorption", "method": {"name": "r²SCAN+rVV10 by independent particles, moved to HSE06's gap, without excitons, local fields, phonons or spin–orbit coupling", "program": "dft", "known_error": "In our tests on three crystals of molecules or rare-gas atoms the refractive index was 6 to 9% too high, partly because their relaxed cells are denser than the measured ones."}, "notes": ["The onsets rest on HSE06's gap, which is too narrow in such crystals, and leave out excitons, which lower a real edge and so take back much of that error, or reverse it. In our two tests, that gap lay 0.3 and 0.4 eV above the measured edge of absorption.", "The remaining notes are on the crystal's structure and ground state.", "In a crystal of molecules, the gap in r²SCAN+rVV10 was typically 35 to 45% narrower than by G₀W₀ in our tests."], "caution": "Some of these results are doubtful; see the notes after them.", "values": {"refractive_index_at_long_wavelengths": 1.64, "electronic_permittivity": 2.69, "refractive_index_at_589_nm": 1.66, "refractive_index_at_589_nm_by_polarisation": {"along c": 1.64, "perpendicular to the bc plane": 1.65, "along b": 1.68}, "birefringence_at_long_wavelengths": 0.033, "birefringence_at_589_nm": 0.035, "abbe_number": 51, "onset_of_direct_absorption_at_1_per_μm_eV": 6.32, "onset_above_band_gap_eV": 0.1, "onset_of_direct_absorption_at_10_per_μm_eV": 6.65, "direct_absorption_at_589_nm_per_μm": 0, "efficiency_of_an_ideal_solar_cell_0.5_μm_thick_by_direct_absorption_percent": 0.0}, "structure": {"cell": {"a": 11.428, "b": 10.609, "c": 11.473, "beta": 108.9}, "sites": [["C", "8f", 0.0114, 0.2286, 0.3196], ["C", "8f", 0.0362, 0.301, 0.953], ["C", "8f", 0.0658, 0.3487, 0.3883], ["C", "8f", 0.0852, 0.3338, 0.5256], ["C", "8f", 0.0941, 0.1849, 0.0256], ["H", "8f", 0.0022, 0.427, 0.3507], ["H", "8f", 0.0213, 0.2809, 0.8559], ["H", "8f", 0.0356, 0.1022, 0.9933], ["H", "8f", 0.0709, 0.1477, 0.3593], ["H", "8f", 0.101, 0.38, 0.9806], ["H", "8f", 0.125, 0.4198, 0.5751], ["H", "8f", 0.1519, 0.258, 0.5636], ["H", "8f", 0.1527, 0.3711, 0.3719], ["H", "8f", 0.1458, 0.1178, 0.2046], ["H", "8f", 0.1719, 0.2744, 0.1937], ["H", "8f", 0.1855, 0.1641, 0.0201], ["N", "8f", 0.1086, 0.2014, 0.1592], ["Br", "8f", 0.1843, 0.0764, 0.7671]], "relaxed_in": "r²SCAN+rVV10", "starting_structure": "a measured one from the Crystallography Open Database"}, "ground_state": {"method": "r²SCAN+rVV10", "program": "dft", "energy_above_hull_meV_per_atom": 85, "magnetic_order": "none"}, "notes_on_the_results": {"notes": ["Every transition is moved up by 0.84 eV, which makes the least direct gap 6.30 eV, as in HSE06. The band gap in HSE06 is 6.22 eV, and without phonons nothing is absorbed between the two.", "The transition across r²SCAN+rVV10's least direct gap, at Γ, is weak: its Kane energy 2|p|²/m is 0.71 eV, as a mean over polarisations. That is summed over the 2 transitions within about 0.03 eV of the lowest. The first transition at that point whose mean Kane energy is 1 eV or more lies 0.45 eV higher.", "Some polarisation reaches 1 per μm at 6.30 eV, and at 6.54 eV all of them do, a spread of 0.23 eV. The first polarisation lies at 4° from a and the last at 8° from c, 76° apart.", "Up to 13 eV, the mean ε₂, smoothed by 0.1 eV, has a peak of 3.1 at 11.6 eV.", "Spin–orbit coupling, which is left out, narrows the band gap by 0.06 eV, and may move the onsets by as much.", "The remaining notes are on the crystal's structure and ground state.", "Its volume ends 6% smaller than in the measured structure from which it began. The calculation leaves out thermal and zero-point expansion."]}, "run_times": {"this_property": ["HSE06 single point with band energies (72 atoms, 9 k-points, bands at 5 k-points): 23 s on 16 vCPUs (AMD EPYC).", "r²SCAN+rVV10 single point with independent-particle optics (72 atoms, 32 k-points, 16-point k-mesh for the optics, 251 bands, k·p interpolation between the k-points): 38 s on 16 vCPUs (AMD EPYC).", "r²SCAN+rVV10 single point with independent-particle optics (72 atoms, 32 k-points, 1 k-point for the optics, 113 empty bands): 29 s on 16 vCPUs (AMD EPYC).", "Together these used 24 vCPU-minutes."]}}